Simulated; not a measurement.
{"material": "amorphous Si₇₉B₂₁ oxynitride with 29% N", "nominal_atomic_percent": {"B": 7.91, "N": 18.08, "O": 44.26, "Si": 29.75}, "how_its_cells_were_made": "The learned potential PET-MAD-S 1.6 cooled 6 melts of about 100 atoms (starting temperature 3800 to 4500 K) at 110 to 120 K/ps, with its pressure corrected to DFT's, to 45% of their starting temperature, and then to 300 K in a few ps. VASP, in r²SCAN+rVV10 without spin, then relaxed each glass's atoms and volume at 0 K. Springs kept the hot anions from pairing. So fast a quench leaves more disorder than a real glass has, and the composition may really crystallise or unmix.", "cell": "Number 1 of 6. One cell's values scatter about the glass's.", "atoms_in_the_cell": {"B": 8, "N": 18, "O": 45, "Si": 30}, "structure": {"method": "A learned potential's quench, last relaxed in r²SCAN+rVV10 by our DFT code.", "cubic_cell_side_angstrom": 10.876, "positions_angstrom": {"B": [[0.74, 9.01, 6.12], [9.33, 10.21, 3.79], [3.51, 5.5, 1.69], [10.64, 10.55, 1.89], [5.51, 0.41, 0.76], [6.32, 2.35, 9.72], [0.15, 1.99, 5.0], [10.81, 6.74, 6.15]], "N": [[2.04, 1.65, 7.86], [7.18, 4.73, 8.17], [1.62, 1.7, 5.37], [6.1, 1.46, 0.02], [2.54, 5.89, 2.71], [7.5, 2.48, 6.35], [4.56, 5.58, 7.92], [4.7, 6.33, 1.91], [8.54, 0.5, 3.6], [10.52, 2.57, 3.85], [5.76, 4.13, 5.84], [3.8, 6.32, 5.18], [10.57, 8.12, 6.56], [9.48, 3.47, 7.99], [3.08, 7.82, 7.57], [6.43, 10.77, 1.86], [7.63, 2.93, 10.04], [9.81, 5.66, 5.92]], "O": [[9.98, 9.76, 8.81], [4.33, 10.61, 0.64], [8.41, 2.36, 1.75], [3.25, 10.45, 6.57], [2.25, 5.7, 9.42], [3.27, 9.94, 9.17], [5.67, 2.54, 8.52], [8.61, 0.92, 8.12], [8.15, 4.15, 4.25], [0.14, 7.42, 10.34], [8.0, 9.2, 7.11], [10.55, 10.02, 3.18], [1.24, 6.32, 5.99], [10.15, 1.62, 6.07], [0.68, 10.29, 6.57], [10.64, 5.3, 3.31], [9.01, 7.43, 8.69], [10.49, 0.98, 1.69], [6.0, 8.2, 5.68], [3.37, 4.64, 0.64], [2.14, 0.78, 10.62], [8.41, 8.6, 1.79], [0.84, 5.08, 0.83], [6.6, 8.34, 3.19], [1.83, 8.6, 5.34], [2.22, 8.97, 0.47], [8.82, 9.07, 4.41], [1.62, 3.24, 9.99], [9.15, 5.27, 10.12], [0.0, 5.73, 8.31], [6.06, 8.32, 0.55], [8.49, 6.52, 3.67], [8.61, 0.41, 10.67], [10.79, 1.3, 9.53], [4.09, 7.3, 10.11], [5.37, 9.62, 7.72], [3.27, 3.81, 6.38], [6.42, 2.16, 3.8], [4.15, 8.41, 3.71], [0.55, 7.45, 1.99], [0.81, 3.88, 6.66], [6.49, 7.38, 8.19], [6.1, 5.88, 10.33], [5.89, 10.52, 4.42], [10.75, 9.72, 0.81]], "Si": [[7.82, 1.74, 0.36], [6.86, 9.15, 1.64], [10.04, 6.48, 9.47], [8.29, 8.02, 3.33], [3.43, 6.6, 8.78], [6.44, 3.42, 7.32], [5.54, 8.96, 4.36], [8.99, 2.08, 7.06], [2.01, 2.87, 6.59], [0.87, 5.87, 2.28], [2.97, 10.28, 10.7], [6.1, 5.9, 8.67], [8.42, 4.13, 9.18], [2.55, 7.28, 6.0], [9.35, 5.26, 4.31], [5.24, 6.92, 0.35], [9.56, 1.77, 2.81], [0.71, 8.36, 0.67], [6.97, 3.25, 4.92], [3.75, 9.45, 7.74], [6.5, 8.62, 7.19], [9.52, 0.34, 9.32], [6.83, 0.62, 3.45], [9.4, 8.67, 7.74], [4.35, 5.01, 6.25], [1.89, 0.49, 6.56], [1.47, 1.72, 9.47], [1.99, 4.64, 10.63], [10.41, 4.63, 7.2], [3.83, 6.78, 3.46]]}}, "density": {"method": "The volume that VASP's r²SCAN+rVV10 gave after the learned potential's quench.", "known_error": "It was 4% from the measured density (root mean square) in 45 oxide glasses and dense films.", "g_per_cm3": 2.45}, "thermal_conductivity": {"method": "Calculated by the harmonic theory of Allen and Feldman, in r²SCAN+rVV10 without spin, by our plane-wave PAW DFT code. That relaxed the cell's atoms again at its volume, to 0.003 eV/Å, and found its force constants by perturbation theory, at 500 eV and Γ. They were interpolated to 4×4×4 wavevectors, with the long-ranged forces of the Born charges. A mode's diffusivity sums its couplings to the others by the heat flux, and we gave that sum's delta function a Gaussian's standard deviation of 1.8 meV, which is four spacings of the lower half of the modes. The modes have Bose–Einstein statistics, and the structure is frozen at every temperature. Anharmonicity, the long free paths of sound waves, any electrons' heat and a film's interfaces are left out.", "known_error": "It usually reads low, and it failed its check on films. For about 55 bulk oxide glasses at room temperature, it gave a median 0.8 of the measured value, and 0.65 to 1.1 for eight in ten. About a quarter of those were measured as diffusivities, which we multiplied by our own heat capacities. For 19 oxide and nitride films the median was 0.8 too, but that range was 0.5 to 1.6, and it predicted the changes between one laboratory's films no better than assuming none. In–Zn and In–Ga–Zn oxides read 0.45 to 0.75, and no oxide of Hf or Zr could be checked. Other temperatures are nearly unchecked, and the cold values can be much lower still, as Si₃N₄'s was at 100 K.", "at_300_k_w_per_m_k": 0.947, "along_x_y_and_z_at_300_k_w_per_m_k": [0.933, 1.06, 0.844], "by_temperature_w_per_m_k": {"100 K": 0.41, "150 K": 0.607, "200 K": 0.753, "250 K": 0.863, "300 K": 0.947, "400 K": 1.06, "500 K": 1.14, "600 K": 1.19}}, "dielectric_response": {"method": "Perturbation theory in r²SCAN+rVV10 by our DFT code, on a shifted 2×2×2 mesh, with the ions' part from the harmonic modes at Γ. One soft mode can dominate that part in a cell.", "known_error": "These weren't themselves checked against measurements. In 356 oxide cells both constants were a median 2% above those of a method in VASP, whose static constant erred by about 25% against measured oxides. That one was 1.6 to 1.8 times too high for five of nine films with much La or Zr, and only 0.4 to 0.6 of the four highest measured constants, those of Nb₂O₅, SrTa₂O₆, LaLuO₃ and a bismuth borate.", "electronic_dielectric_constant": 2.64, "static_dielectric_constant": 4.83, "mean_born_charges_e": {"B": 2.02, "N": -2.02, "O": -1.71, "Si": 3.23}}, "run_times": ["r²SCAN+rVV10 relaxation, perturbation theory with a field and Allen–Feldman sums in our DFT code (101 atoms): 390 s on 16 vCPUs (AMD EPYC)."]}